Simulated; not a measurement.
{"formula": "Rb2BaCdBi2", "space_group": "Pmc2_1", "property": "electric field gradients and quadrupole couplings", "method": {"name": "r²SCAN+rVV10", "program": "dft", "known_error": "In our tests on 74 crystals, 83 quadrupole couplings of various elements lay typically 10% from the measured ones, and within 25% four times in five, though small ones can be far off."}, "notes": ["The gradients are for atoms at rest. Vzz is the tensor's principal value of largest size. A coupling is the size of eQVzz/h, for the isotope's tabulated quadrupole moment Q (Stone, IAEA, INDC(NDS)-0833, 2021, and for Bi arXiv:2503.19488). A site's number counts its element's sites in the structure's order. The gradients are calculated with harder PAW data than usual, which can change the gradients at elements other than Bi by about a tenth.", "Spin–orbit coupling is left out, which can move the gradients at and beside Bi. In our tests it moved some heavy elements' by next to nothing, and Bi's in Bi₂Se₃ by over half.", "The remaining notes are on the crystal's structure and ground state.", "Without spin–orbit coupling, the gap in r²SCAN+rVV10 of a compound of Pb, Bi or Po can be far wider than the real one, as it is in PbTe and Bi₂Te₃."], "caution": "Some of these results are doubtful; see the notes after them.", "structure": {"cell": {"a": 5.21, "b": 10.326, "c": 8.655}, "sites": [["Rb", "2a", 0, 0.1594, 0], ["Rb", "2b", 0.5, 0.0759, 0.3176], ["Ba", "2a", 0, 0.4566, 0.3364], ["Cd", "2b", 0.5, 0.3279, 0.6833], ["Bi", "2a", 0, 0.1899, 0.5936], ["Bi", "2b", 0.5, 0.3907, 0.0497]], "relaxed_in": "r²SCAN+rVV10", "starting_structure": "a calculated one, made by putting other elements into a structure from the Materials Project or the Crystallography Open Database and relaxing it with the learned potential PET-OMat"}, "values": {"sites": {"Rb1": {"Vzz_1e21_V_per_m2": -3.76, "asymmetry": 0.75, "isotope": "87Rb", "quadrupole_coupling_size_MHz": 12.1, "highest_NQR_line_MHz": 6.62}, "Rb2": {"Vzz_1e21_V_per_m2": 4.09, "asymmetry": 0.48, "isotope": "87Rb", "quadrupole_coupling_size_MHz": 13.2, "highest_NQR_line_MHz": 6.85}, "Ba": {"Vzz_1e21_V_per_m2": 4.37, "asymmetry": 0.16, "isotope": "137Ba", "quadrupole_coupling_size_MHz": 24.9, "highest_NQR_line_MHz": 12.5}, "Cd": {"Vzz_1e21_V_per_m2": -3.88, "asymmetry": 0.78}, "Bi1": {"Vzz_1e21_V_per_m2": -48.9, "asymmetry": 0.86, "Vzz_axis": "at 88° to its shortest bond (to Cd)", "isotope": "209Bi", "quadrupole_coupling_size_MHz": 499, "highest_NQR_line_MHz": 77.9}, "Bi2": {"Vzz_1e21_V_per_m2": -53.3, "asymmetry": 0.89, "Vzz_axis": "along a", "isotope": "209Bi", "quadrupole_coupling_size_MHz": 544, "highest_NQR_line_MHz": 84.5}}}, "ground_state": {"method": "r²SCAN+rVV10", "program": "dft", "energy_above_hull_meV_per_atom": 0, "magnetic_order": "none"}, "notes_on_the_results": {"notes": ["By Löwdin's projections, Bi1's p orbital along the axis of Vzz holds 1.59 electrons, and the two across it 1.44 each on average; Bi2's p orbital along the axis of Vzz holds 1.48 electrons, and the two across it 1.39 each on average. These counts move charge from anions to cations, so they compare only between sites with like neighbours, and to about 0.03 electron. In our tests an imbalance of under 0.2 electron followed the gradient poorly.", "Where the asymmetry is near 1, Vzz's sign and axis say little."]}, "run_times": {"this_property": ["r²SCAN+rVV10 single point with electric field gradients, 2 runs (12 atoms, 800 eV cutoff): 76 s (200 k-points) and 1.7 min (400 k-points) on 16 vCPUs (AMD EPYC).", "r²SCAN+rVV10 single point (12 atoms, 200 k-points): 26 s on 16 vCPUs (AMD EPYC).", "Together these used 55 vCPU-minutes."]}}